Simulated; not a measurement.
{"formula": "Ba3ThSe7", "space_group": "Imm2", "property": "relaxed structure and ground state", "method": {"name": "PBE", "program": "dft", "in_general": "The crystal is relaxed with density functional theory in a plane-wave PAW code, using PBE, a GGA functional, with spin. DFT starts from a learned potential's guess (PET-MAD or PET-OMat) where that lies near the starting structure, and from the starting structure too where the guess goes far. A few collinear magnetic orders are tried wherever a moment survives, and the relaxation keeps the starting symmetry unless such an order lowers it. All this is at 0 K, for perfectly ordered crystals, without zero-point energy, spin–orbit coupling, a Hubbard U or long-range dispersion forces."}, "notes": ["Thorium has no stable isotope, so this crystal is radioactive."], "values": {"volume_Å3_per_atom": 32.31, "density_g_per_cm3": 5.59, "formation_energy_eV_per_atom": -1.662, "band_gap_eV": 0.92, "least_direct_gap_eV": 0.92, "magnetic_order": "none"}, "structure": {"cell": {"a": 5.868, "b": 12.594, "c": 9.618}, "sites": [["Ba", "2a", 0, 0, 0], ["Ba", "4d", 0, 0.2611, 0.2903], ["Th", "2b", 0, 0.5, 0.9064], ["Se", "2a", 0, 0, 0.3488], ["Se", "4c", 0.2952, 0, 0.6968], ["Se", "4d", 0, 0.2671, 0.9468], ["Se", "4d", 0, 0.4047, 0.6126]], "relaxed_in": "PBE", "starting_structure": "a calculated one from the Materials Project", "before_relaxation": {"space_group": "Imm2", "cell": {"a": 5.867, "b": 12.618, "c": 9.625}, "sites": [["Ba", "2a", 0, 0, 0], ["Ba", "4d", 0, 0.2606, 0.2925], ["Th", "2b", 0, 0.5, 0.9085], ["Se", "2a", 0, 0, 0.35], ["Se", "4c", 0.2969, 0, 0.6985], ["Se", "4d", 0, 0.268, 0.9487], ["Se", "4d", 0, 0.4057, 0.614]]}}, "notes_on_the_results": {"notes": ["Relaxed Ba₃ThSe₇: space group Imm2, 11 atoms in the primitive cell, 32.31 Å³ per atom, 5.59 g/cm³", "Neighbours: Ba1 has 9 Se (5 at 3.35, 2 at 3.39 and 2 at 3.40 Å). Ba2 has 9 Se at 3.31 to 3.99 Å. Th has 8 Se at 2.96 to 3.07 Å. Se1 has 2 Th at 2.99 Å (159° apart) and 3 Ba (2 at 3.34 and 1 at 3.35 Å). Se2 has 1 Se at 2.40 Å, 1 Th at 3.04 Å and 3 Ba (2 at 3.36 and 1 at 3.39 Å). Se3 has 1 Th at 2.96 Å and 4 Ba (1 at 3.31, 2 at 3.32 and 1 at 3.40 Å). Se4 has 1 Se at 2.40 Å, 1 Th at 3.07 Å and 5 Ba (2 at 3.35, 1 at 3.59 and 2 at 3.99 Å).", "Formation energy: −1.662 eV per atom, from bcc Ba (space group Im-3m), fcc Th (space group Fm-3m) and trigonal Se (space group P3_121).", "Magnetism: no moments survive from a start with parallel spins.", "Band gap (PBE): 0.92 eV, direct, at a point near k = (0.5, 0, 0). The conduction bands are as low at the zone-boundary point k = (0.5, 0.5, 0), to within 0.01 eV. Here k is in the reciprocal axes of the conventional cell."]}, "run_times": {"this_calculation": ["PBE single point, 2 runs (11 atoms): 11 s (32 k-points, spin-polarised) and 15 s (135 k-points) on 4 vCPUs (AMD EPYC).", "PBE relaxation (11 atoms, 72 k-points, 5 steps): 39 s on 4 vCPUs (Intel Xeon).", "PBE single point with band energies, 2 runs (11 atoms, 32 k-points): 11 s (bands at 22 k-points) and 18 s (bands at 57 k-points) on 4 vCPUs (AMD EPYC).", "Together these used 6.3 vCPU-minutes."]}}